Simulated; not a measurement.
{"formula": "Cs2CdBr3Cl", "space_group": "Immm", "property": "band gap", "method": {"name": "HSE06, without phonons or spin–orbit coupling, but for the values that name the coupling", "program": "dft", "known_error": "In our tests on 31 oxides and halides of Zn, Cd, Ga, In, Ge, Sn or Sb, HSE06's gap was nearly always narrower than the measured one, by 0.55 eV on average."}, "notes": ["Coordinates of k are in the reciprocal axes of the conventional cell."], "values": {"band_gap_eV": 3.77, "gap_type": "indirect", "valence_top_at": "zone-boundary point k = (0.5, 0.5, 0)", "conduction_bottom_at": "Γ", "least_direct_gap_eV": 4.11, "least_direct_gap_at": "Γ", "band_gap_with_spin_orbit_eV": 3.7}, "structure": {"cell": {"a": 5.298, "b": 5.478, "c": 17.569}, "sites": [["Cs", "4i", 0, 0, 0.3604], ["Cd", "2a", 0, 0, 0], ["Br", "2d", 0.5, 0, 0.5], ["Br", "4i", 0, 0, 0.1564], ["Cl", "2b", 0, 0.5, 0.5]], "relaxed_in": "r²SCAN+rVV10", "starting_structure": "a calculated one from the Alexandria database"}, "ground_state": {"method": "r²SCAN+rVV10", "program": "dft", "energy_above_hull_meV_per_atom": 6, "band_gap_eV": 3.17, "magnetic_order": "none"}, "notes_on_the_results": {"notes": ["The gap with spin–orbit coupling is HSE06's, less the 0.07 eV that the coupling takes from the gap in r²SCAN on this structure."]}, "run_times": {"this_property": ["HSE06 single point with band energies (7 atoms, 32 k-points, bands at 3 k-points): 15 s on 16 vCPUs (Intel Xeon).", "r²SCAN single point, 2 runs (7 atoms): 7 s (36 k-points) and 15 s (147 k-points) on 4 vCPUs (Intel Xeon).", "r²SCAN single point with band energies, 3 runs (7 atoms, 36 k-points): from 6 s (bands at 15 k-points) to 11 s (bands at 24 k-points) on 4 vCPUs (Intel Xeon), summing to 26 s.", "r²SCAN+SOC single point with band energies (7 atoms, 36 k-points, with a search for the band edges over many further k-points): 13 s on 16 vCPUs (Intel Xeon).", "Together these used 11 vCPU-minutes.", "Of these, the runs added for a study of the band edges with spin–orbit coupling (methods run: r²SCAN, r²SCAN+SOC) used 6.7 vCPU-minutes.", "A calculation may also rest on runs that weren't added for it."]}}